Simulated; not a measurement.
{"formula": "Zr3Ti3Au2", "space_group": "Pmm2", "property": "Bader charges", "method": {"name": "r²SCAN, with Bader's analysis of the density", "program": "our DFT code", "known_error": "In our tests on over 100 crystals, our DFT code's and VASP's mean charges of an element differed by 0.01 e in the median, and by about 0.3 e at most, in perchlorates, where our DFT code's match a calculation with all the electrons."}, "notes": ["A Bader charge is not an oxidation state: in a salt it's usually smaller, and in an alloy it also counts how the atoms share the space.", "Our own script averages the atoms' charges, and gives any maximum of the density on a bond between two like atoms of a non-metal or metalloid to those atoms.", "Electrons between the atoms, as in an electride, count as an atom's unless the density has a maximum there.", "The values leave out spin–orbit coupling."], "caution": "The crystal's structure or ground state is in some doubt; see the notes after the results.", "structure": {"cell": {"a": 5.324, "b": 5.333, "c": 5.302}, "sites": [["Zr", "1a", 0, 0, 0], ["Zr", "2h", 0.5, 0.2523, 0.2662], ["Ti", "1a", 0, 0, 0.5072], ["Ti", "2f", 0.2452, 0.5, 0.7528], ["Au", "1b", 0, 0.5, 0.2581], ["Au", "1c", 0.5, 0, 0.7598]], "relaxed_in": "r²SCAN", "starting_structure": "a calculated one from the Open Quantum Materials Database"}, "values": {"mean_charges_e": {"Zr": 0.81, "Ti": 0.81, "Au": -2.42}, "mean_basin_volumes_Å3": {"Zr": 17.0, "Ti": 13.9, "Au": 28.9}}, "ground_state": {"method": "r²SCAN", "program": "our DFT code", "energy_above_hull_meV_per_atom": 46, "magnetic_order": "antiferromagnetic"}, "notes_on_the_results": {"notes": ["The remaining notes are on the crystal's structure and ground state.", "DFT often gives a metal weak moments that the real one lacks, so this one's may not be real."]}, "run_times": {"this_property": ["Our DFT code, r²SCAN single point with Bader charges (16 atoms, 384 k-points, spin-polarised): 1.7 min on 16 vCPUs (AMD EPYC)."]}}